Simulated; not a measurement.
{"formula": "SrCu2Sb2", "space_group": "P4/nmm", "property": "surface energy and work function", "of": {"face": "(1 0 0)", "termination": "SrCu2Sb2, with SrCu2Sb2 at 2.28 Å beneath it as cut"}, "method": {"name": "r²SCAN on a slab", "program": "dft", "known_error": "In our r²SCAN tests, work functions were 0.2 eV too low on average and up to 0.7 (37 faces of 16 crystals), and five elements' mean surface energies within 21% of measurement; compounds' are untested."}, "notes": ["The surface stress is rough: in our test on one face of a metal, it went from 0.8 to 1.9 N/m with the mesh and the thickness.", "The slab is bare and stoichiometric. A learned potential (PET-OMat) chose its cut and starting positions, from which r²SCAN relaxed it. A reconstruction may have been missed, and no other thickness was tried.", "The values leave out spin–orbit coupling."], "caution": "The crystal's structure or ground state is in some doubt; see the notes after the results.", "structure": {"origin_choice": 2, "cell": {"a": 4.557, "c": 10.802}, "sites": [["Sr", "2c", 0.25, 0.25, 0.2372], ["Cu", "2a", 0.75, 0.25, 0], ["Cu", "2c", 0.25, 0.25, 0.6328], ["Sb", "2b", 0.75, 0.25, 0.5], ["Sb", "2c", 0.25, 0.25, 0.8707]], "relaxed_in": "r²SCAN", "starting_structure": "a calculated one from the Materials Project", "slab": {"atoms": 30, "thickness_A": 13.7, "surface_cell": {"a": 4.56, "b": 10.8, "gamma": 90.0}}}, "values": {"surface_energy_J_per_m2": 0.65, "work_function_eV": 4.08, "tensile_surface_stress_averaged_over_directions_N_per_m": 2.1, "outer_atoms_move_out_from_slab_middle_A": {"Sr": -0.12, "Cu": {"least": -0.47, "greatest": -0.02}, "Sb": {"least": 0.17, "greatest": 0.28}}}, "ground_state": {"method": "r²SCAN", "program": "dft", "energy_above_hull_meV_per_atom": 0, "magnetic_order": "none"}, "notes_on_the_results": {"notes": ["The cut breaks 12.2 Sr–Cu (3.43 to 3.51 Å), 12.2 Sr–Sb (3.43 to 3.64 Å), 8.1 Cu–Sb (2.67 to 2.69 Å) and 4.1 Sb–Sb (3.22 Å) bonds per nm², besides 4.1 Cu–Cu (3.22 Å) contacts, for the two new faces together.", "The remaining notes are on the crystal's structure and ground state.", "Learned potentials relaxed some other structures of this formula and put them higher, and DFT didn't calculate them, so one may still be lower."]}, "run_times": {"this_property": ["The learned potential PET-OMat, first guess at the structure, which DFT may not use (10 atoms): 8 s on 4 vCPUs (AMD EPYC).", "The learned potential PET-OMat, screening and relaxations of candidate slabs, 3 runs (at most 112 atoms): from 37 s (1 face) to 9.7 min (13 faces) on 16 vCPUs (AMD EPYC), summing to 11 min.", "r²SCAN relaxation in a fixed cell, 3 runs (cell with vacuum): from 13 s (10 atoms, 64 k-points, 4 steps) to 61 s (40 atoms, 18 k-points, 5 steps) on 16 vCPUs (AMD EPYC), summing to 2.0 min.", "r²SCAN single point, 5 runs: from 13 s (10 atoms, 864 k-points) to 67 s (40 atoms, 45 k-points, cell with vacuum) on 16 vCPUs (AMD EPYC), summing to 2.9 min.", "r²SCAN single point (10 atoms, 144 k-points, cell with vacuum): 23 s on 4 vCPUs (AMD EPYC).", "Together these used 4.3 vCPU-hours.", "These runs were for 3 cuts of its faces together."]}}